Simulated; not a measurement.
{"material": "amorphous SiO₂/largely crystalline HfO₂ with an oxide layer of 75% Zr and 25% Na", "family": "dipole layers between amorphous silica and largely crystalline hafnia", "design": {"dopant": "Zr", "codopant": "Na", "share": 25}, "added_cations_1e14_per_cm2": {"Na": 1.81, "Zr": 5.44}, "method": "Learned potentials made this structure. NEP89 quenched the two films, and PET-MAD relaxed them, and then, with every mass set to 25 u, melted the middle of the stack at 5000 K, held it at 3200 K for 4.5 ps, cooled it to 1400 K in 9 ps and then to 100 K, and relaxed it. r²SCAN at 500 eV (PAW, Γ point, dipole correction) then relaxed it for up to 12 steps, towards 0.12 eV/Å. Atoms tagged 0 stayed where the potentials put them, and those tagged 2 moved as one body. The undoped stacks' and crystalline oxides' values were calculated beforehand in the DFT code, with the same PAW files. A threshold shift is the vacuum step of a blank, which is the same stack with a layer of HfO₂, less this stack's.", "check_against_measurements": "This method missed its check: for six elements, differences between mean shifts were 0.32 V off, where 0.25 was allowed and predicting no change gives 0.44. That supports a large change's direction, and not its size. The other quantities are unchecked. No measured shift was compared for Na. No measured shift was compared for Zr.", "limits": "There is no silicon channel, gate metal or fixed charge, and the layer was put at the interface by hand. The potentials have no explicit long-range electrostatics. PET-MAD's energies favour large dipoles more than r²SCAN's do, so it probably exaggerates differences between layers. The slab's free faces can set its gap. The melt's height is fixed by an assumed volume for each oxide, which the added thickness mostly repeats.", "note": "This is one small glass. Its step scatters from glass to glass by 0.6 to 1.2 V, depending on the layer, so only the mean of many is a prediction. A state's shares are as the DFT code divides it among the atoms, and another division would give other shares.", "zero_of_the_shifts": "The blank only adds HfO₂ to HfO₂, which should shift nothing, yet its vacuum step lies 0.26 ± 0.05 V from that of the stack with no layer, for an unknown cause. So the zero of these shifts is unsure by about that much, and those from the blank were mostly more negative than the measured ones.", "threshold_shift_of_all_cells_V": {"mean": -0.462, "standard_error": 0.076, "cells": 128, "mean_from_the_stack_with_no_layer": -0.198}, "r2SCAN": {"vacuum_step_hafnia_less_silica_eV": -1.411, "slab_gap_eV": 3.15, "highest_filled_state_shares": {"O": 0.93, "Si": 0.05, "Hf": 0.0, "Na": 0.02, "Zr": 0.0}, "lowest_empty_state_shares": {"O": 0.34, "Si": 0.01, "Hf": 0.11, "Na": 0.0, "Zr": 0.54}, "threshold_shift_V": 0.435, "largest_force_left_eV_per_angstrom": 0.063, "dopants": {"Na": {"effective_coordination_number": 4.38, "oxygen_bond_angstrom": 2.381, "share_of_its_oxygens_on_Si": 0.8, "share_of_its_oxygens_on_Hf": 0.1}, "Zr": {"effective_coordination_number": 4.49, "oxygen_bond_angstrom": 2.034, "share_of_its_oxygens_on_Si": 0.41, "share_of_its_oxygens_on_Hf": 0.45}}, "Si_O_Si_bridges": 43, "oxygens_on_one_Si": 10, "O_O_bonds": 0}, "structure_from_the_learned_potentials": {"cell_angstrom": [10.5, 10.5, 29.0], "elements": "O O O O O O Si O Si Si Si O O O O O Si Si Si O O O O O O Si Si Si O O O Si O O O O Si O O O O Si O O O O Si Si O O Si Si O O Si O O O O O Si Si Si Si O O O Si O O O Si O O Hf O O Hf O Hf O O O Hf O Hf O O O O Hf O Hf Hf Hf Hf O O O O O O Hf O O O Hf O Hf O O O O Hf O O Hf Hf O O O Hf O O Hf O Hf O O O Hf Hf O O O Hf Hf O O O O Hf O O O Na O Na O O O Zr O Zr Zr O O O O Zr Zr Zr O O O", "tags": "101110011011010001010010011000100001011110010000100011110011111001010101211122122221221112212111211211222111121122221212211221122111221221112221111111111111111111111", "positions_angstrom": [[7.947, 2.656, 9.825], [5.072, 6.774, 6.475], [5.754, 5.801, 9.793], [8.089, 4.342, 11.779], [1.484, 8.337, 11.776], [7.881, 7.636, 6.137], [1.552, 8.604, 6.48], [5.802, 8.239, 10.834], [4.172, 5.484, 9.791], [4.148, 9.952, 6.312], [8.372, 0.104, 12.801], [3.446, 6.739, 10.531], [2.979, 3.093, 6.382], [3.716, 2.078, 12.459], [3.766, 5.393, 8.204], [9.77, 1.144, 8.569], [4.413, 2.364, 6.613], [5.692, 8.85, 12.346], [8.202, 1.289, 8.973], [3.912, 4.139, 10.673], [1.189, 4.68, 7.964], [5.832, 3.13, 6.305], [1.874, 0.325, 12.151], [2.469, 7.542, 7.344], [9.342, 5.638, 5.416], [1.941, 6.908, 11.132], [3.474, 0.581, 11.874], [9.357, 4.074, 5.863], [6.7, 7.83, 8.329], [0.802, 9.751, 7.343], [1.053, 6.726, 9.784], [0.252, 5.694, 8.825], [4.373, 0.968, 5.765], [9.897, 6.681, 7.824], [2.63, 5.498, 5.881], [8.015, 6.812, 10.441], [3.447, 0.871, 8.766], [8.223, 1.627, 12.263], [0.551, 9.877, 9.958], [6.004, 2.864, 11.644], [9.655, 6.317, 12.404], [7.42, 2.819, 6.585], [1.883, 1.278, 8.583], [4.342, 0.968, 16.531], [0.444, 3.66, 5.775], [4.423, 2.023, 8.202], [1.805, 4.212, 6.507], [0.62, 0.262, 8.583], [7.134, 9.592, 12.541], [3.784, 10.035, 7.905], [9.432, 7.019, 6.284], [6.34, 7.835, 6.751], [4.444, 9.913, 12.427], [9.791, 4.985, 9.922], [6.541, 7.209, 9.854], [1.855, 5.914, 12.387], [8.34, 2.939, 5.177], [7.462, 1.465, 7.518], [4.119, 10.105, 18.675], [3.744, 0.592, 10.296], [4.544, 3.404, 12.002], [8.904, 5.596, 11.164], [4.122, 9.994, 15.747], [3.541, 6.37, 6.93], [8.438, 3.956, 7.261], [7.794, 10.486, 9.752], [2.795, 9.296, 5.607], [7.59, 2.845, 11.378], [5.598, 9.187, 6.187], [9.866, 9.988, 12.358], [0.24, 7.899, 5.74], [0.784, 9.779, 11.563], [7.776, 3.162, 21.805], [3.73, 3.158, 18.012], [2.285, 6.597, 19.729], [1.049, 6.81, 18.009], [7.776, 10.163, 21.805], [3.937, 1.408, 22.302], [1.019, 3.239, 17.938], [1.272, 6.658, 23.397], [7.82, 1.41, 23.762], [10.304, 6.66, 22.003], [10.303, 3.159, 22.005], [7.58, 3.216, 19.684], [2.567, 4.908, 23.773], [1.272, 3.158, 23.398], [1.133, 8.377, 20.132], [1.48, 9.389, 17.833], [8.97, 1.473, 20.078], [7.819, 4.91, 23.76], [6.527, 3.157, 23.392], [3.676, 8.216, 20.167], [9.19, 4.909, 22.29], [2.328, 3.155, 19.588], [5.033, 4.939, 18.419], [7.704, 10.268, 19.611], [0.126, 1.408, 23.818], [3.686, 4.84, 20.082], [6.165, 3.172, 18.085], [5.38, 1.407, 23.823], [5.504, 10.006, 14.884], [3.62, 6.566, 18.183], [1.273, 10.157, 23.398], [0.125, 4.909, 23.819], [2.526, 6.661, 21.816], [6.408, 4.924, 19.931], [10.226, 5.004, 18.277], [8.915, 4.948, 20.107], [5.03, 1.43, 18.583], [10.302, 10.158, 22.006], [0.446, 7.795, 15.165], [3.668, 1.566, 20.155], [5.05, 10.158, 22.01], [6.526, 6.657, 23.391], [2.567, 1.411, 23.774], [5.379, 8.407, 23.823], [4.885, 8.193, 18.487], [9.19, 1.408, 22.29], [1.238, 1.256, 19.506], [2.525, 3.162, 21.815], [7.777, 6.662, 21.805], [7.586, 6.682, 19.678], [2.654, 3.025, 15.208], [2.567, 8.41, 23.772], [3.939, 8.408, 22.3], [8.923, 8.448, 20.188], [10.282, 8.376, 18.639], [5.379, 4.908, 23.823], [7.819, 8.409, 23.759], [6.731, 0.29, 17.712], [2.371, 10.048, 19.673], [10.163, 1.582, 18.235], [0.125, 8.407, 23.82], [5.05, 3.158, 22.01], [6.446, 1.403, 20.012], [6.527, 10.157, 23.392], [9.19, 8.408, 22.289], [0.016, 5.037, 16.278], [8.967, 3.259, 18.174], [9.019, 6.754, 18.243], [5.051, 6.657, 22.008], [3.937, 4.908, 22.301], [2.525, 10.164, 21.816], [6.193, 6.624, 18.133], [4.941, 5.024, 16.124], [8.995, 8.696, 9.432], [4.272, 8.552, 16.566], [0.272, 10.245, 14.822], [6.177, 2.369, 15.085], [0.29, 4.069, 13.913], [1.138, 4.897, 19.811], [4.446, 3.046, 15.86], [2.624, 9.742, 15.208], [2.023, 7.956, 16.263], [4.489, 6.08, 14.379], [9.306, 10.146, 18.232], [10.339, 1.554, 16.233], [5.351, 7.592, 13.37], [6.497, 8.597, 19.658], [0.496, 6.003, 13.871], [0.74, 3.263, 15.656], [6.884, 0.674, 15.654], [4.556, 4.429, 13.29], [8.421, 0.211, 14.443], [2.682, 6.456, 14.961]]}, "structure_after_r2SCAN": {"cell_angstrom": [10.5, 10.5, 29.0], "elements": "O O O O O O Si O Si Si Si O O O O O Si Si Si O O O O O O Si Si Si O O O Si O O O O Si O O O O Si O O O O Si Si O O Si Si O O Si O O O O O Si Si Si Si O O O Si O O O Si O O Hf O O Hf O Hf O O O Hf O Hf O O O O Hf O Hf Hf Hf Hf O O O O O O Hf O O O Hf O Hf O O O O Hf O O Hf Hf O O O Hf O O Hf O Hf O O O Hf Hf O O O Hf Hf O O O O Hf O O O Na O Na O O O Zr O Zr Zr O O O O Zr Zr Zr O O O", "tags": "101110011011010001010010011000100001011110010000100011110011111001010101211122122221221112212111211211222111121122221212211221122111221221112221111111111111111111111", "positions_angstrom": [[7.98, 2.69, 9.776], [5.072, 6.774, 6.475], [5.788, 5.767, 9.781], [8.084, 4.373, 11.767], [1.563, 8.327, 11.737], [7.881, 7.636, 6.137], [1.552, 8.604, 6.48], [5.8, 8.251, 10.748], [4.204, 5.462, 9.774], [4.148, 9.952, 6.312], [8.438, 0.106, 12.634], [3.5, 6.732, 10.502], [2.979, 3.093, 6.382], [3.79, 2.031, 12.459], [3.766, 5.393, 8.204], [9.77, 1.144, 8.569], [4.413, 2.364, 6.613], [5.748, 8.888, 12.243], [8.202, 1.289, 8.973], [3.938, 4.114, 10.654], [1.189, 4.68, 7.964], [5.832, 3.13, 6.305], [1.887, 0.332, 12.085], [2.469, 7.542, 7.344], [9.342, 5.638, 5.416], [1.992, 6.891, 11.093], [3.49, 0.558, 11.846], [9.357, 4.074, 5.863], [6.7, 7.83, 8.329], [0.802, 9.751, 7.343], [1.084, 6.715, 9.763], [0.252, 5.694, 8.825], [4.373, 0.968, 5.765], [9.897, 6.681, 7.824], [2.63, 5.498, 5.881], [8.025, 6.82, 10.42], [3.447, 0.871, 8.766], [8.313, 1.66, 12.179], [0.598, 9.822, 9.903], [6.043, 2.826, 11.568], [9.674, 6.379, 12.355], [7.42, 2.819, 6.585], [1.883, 1.278, 8.583], [4.476, 1.136, 16.187], [0.444, 3.66, 5.775], [4.423, 2.023, 8.202], [1.805, 4.212, 6.507], [0.62, 0.262, 8.583], [7.183, 9.625, 12.386], [3.784, 10.035, 7.905], [9.432, 7.019, 6.284], [6.34, 7.835, 6.751], [4.439, 9.863, 12.351], [9.799, 4.987, 9.921], [6.552, 7.187, 9.828], [1.928, 5.903, 12.343], [8.34, 2.939, 5.177], [7.462, 1.465, 7.518], [4.229, 10.279, 18.327], [3.781, 0.609, 10.281], [4.591, 3.355, 11.95], [8.916, 5.618, 11.15], [4.262, 10.159, 15.418], [3.541, 6.37, 6.93], [8.438, 3.956, 7.261], [7.802, 10.509, 9.782], [2.795, 9.296, 5.607], [7.633, 2.871, 11.328], [5.598, 9.187, 6.187], [9.903, 9.946, 12.219], [0.24, 7.899, 5.74], [0.841, 9.745, 11.497], [7.9, 3.335, 21.436], [3.847, 3.324, 17.662], [2.408, 6.772, 19.372], [1.171, 6.977, 17.672], [7.899, 10.336, 21.437], [4.061, 1.581, 21.933], [1.117, 3.393, 17.589], [1.396, 6.83, 23.028], [7.943, 1.583, 23.394], [10.428, 6.832, 21.635], [10.427, 3.332, 21.637], [7.699, 3.383, 19.314], [2.69, 5.081, 23.405], [1.396, 3.33, 23.029], [1.242, 8.547, 19.771], [1.595, 9.588, 17.5], [9.089, 1.647, 19.717], [7.943, 5.083, 23.392], [6.65, 3.33, 23.023], [3.794, 8.395, 19.808], [9.313, 5.081, 21.921], [2.456, 3.325, 19.22], [5.151, 5.099, 18.07], [7.813, 10.423, 19.267], [0.25, 1.581, 23.449], [3.806, 5.017, 19.722], [6.292, 3.326, 17.742], [5.504, 1.58, 23.454], [5.662, 10.152, 14.589], [3.744, 6.758, 17.829], [1.396, 10.33, 23.029], [0.249, 5.082, 23.451], [2.65, 6.834, 21.447], [6.541, 5.09, 19.57], [10.358, 5.171, 17.92], [9.051, 5.121, 19.731], [5.138, 1.607, 18.246], [10.426, 10.33, 21.638], [0.536, 7.967, 14.98], [3.788, 1.744, 19.799], [5.174, 10.331, 21.642], [6.65, 6.83, 23.022], [2.691, 1.584, 23.406], [5.503, 8.58, 23.454], [5.023, 8.371, 18.151], [9.313, 1.581, 21.921], [1.367, 1.43, 19.17], [2.648, 3.335, 21.446], [7.901, 6.835, 21.436], [7.714, 6.843, 19.306], [2.734, 3.096, 14.941], [2.691, 8.583, 23.403], [4.063, 8.58, 21.932], [9.049, 8.6, 19.818], [10.39, 8.542, 18.272], [5.503, 5.08, 23.454], [7.942, 8.582, 23.391], [6.81, 0.385, 17.423], [2.488, 10.217, 19.317], [10.279, 1.74, 17.925], [0.249, 8.58, 23.451], [5.174, 3.331, 21.642], [6.568, 1.572, 19.664], [6.65, 10.33, 23.023], [9.314, 8.581, 21.921], [0.183, 5.211, 15.898], [9.084, 3.428, 17.802], [9.139, 6.913, 17.861], [5.175, 6.83, 21.64], [4.061, 5.08, 21.933], [2.648, 10.337, 21.447], [6.314, 6.792, 17.782], [5.05, 5.143, 15.859], [8.982, 8.713, 9.405], [4.406, 8.727, 16.241], [0.34, 10.32, 14.61], [6.36, 2.49, 14.786], [0.305, 4.105, 13.632], [1.263, 5.066, 19.441], [4.584, 3.171, 15.448], [2.763, 9.909, 14.881], [2.164, 8.141, 15.986], [4.529, 6.15, 14.172], [9.411, 10.309, 17.889], [10.414, 1.644, 15.932], [5.489, 7.625, 13.264], [6.623, 8.748, 19.336], [0.521, 6.064, 13.815], [0.831, 3.324, 15.333], [7.037, 0.799, 15.405], [4.627, 4.346, 13.267], [8.546, 0.183, 14.27], [2.755, 6.555, 14.799]]}, "run_times": ["melt and quench of 2 cells with the learned potential PET-MAD, 64 runs (165 atoms): 2,110 to 6,546 s each on 4 vCPUs (AMD EPYC, Intel Xeon).", "r²SCAN relaxation, 128 runs (165 atoms): 109 to 1,124 s each on 16 vCPUs (AMD EPYC, Intel Xeon).", "HSE06 single point, 4 runs (165 atoms): 453 to 757 s each on 16 vCPUs (AMD EPYC)."]}